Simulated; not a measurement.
{"formula": "Ta7Nb3", "space_group": "P2_1/m", "property": "relaxed structure and formation energy", "method": {"name": "r²SCAN", "program": "dft", "known_error": "On alloys and other crystals with few anions or none in our tests, it missed measured formation enthalpies by 0.05 eV per atom and volumes by 1.5% on average. Its competing phases and elements may have used any of our builds. Put on one zero, their energies agreed within 0.13 meV per atom in nine of ten, but about one magnetic run in fifty ended in another state."}, "notes": ["A learned potential took the relaxation's first steps, and DFT finished it. No distortion of lower symmetry was looked for, except any that an order of spins or orbitals brings, so the crystal may be unstable against one.", "The values with spin–orbit coupling rest on a further run, with no atom moved. All the others leave it out.", "The hull is built from a list of measured and predicted phases of these elements, in the same method. Most of those were relaxed by a learned potential and then loosely by DFT, which in a few left the potential's cell as it was.", "In our tests the cohesive energies of 22 transition metals missed by 0.4 eV per atom on average, and a compound carries its elements' errors in proportion.", "The states at the Fermi level are averaged over about 0.1 eV.", "A label such as Ta1 counts that element's sites, in the structure's order.", "The formation energy is relative to bcc Ta and bcc Nb.", "Our list of phases has no other structure of this formula, so none was compared."], "structure": {"cell": {"a": 8.103, "b": 4.67, "c": 9.911, "beta": 105.9}, "sites": [["Ta", "2e", 0.0502, 0.25, 0.4001], ["Ta", "2e", 0.1525, 0.25, 0.7011], ["Ta", "2e", 0.3507, 0.25, 0.3004], ["Ta", "2e", 0.5501, 0.25, 0.9008], ["Ta", "2e", 0.7484, 0.25, 0.4979], ["Ta", "2e", 0.8511, 0.25, 0.7972], ["Ta", "2e", 0.9485, 0.25, 0.0994], ["Nb", "2e", 0.2474, 0.25, 0.0019], ["Nb", "2e", 0.4511, 0.25, 0.6005], ["Nb", "2e", 0.6504, 0.25, 0.1999]], "relaxed_in": "r²SCAN", "before_relaxation": {"source": "a guess, made by putting other elements into another crystal's structure, and relaxing or resizing it with learned potentials", "space_group": "P2_1/m", "cell": {"a": 8.14, "b": 4.676, "c": 9.926, "beta": 105.59}, "sites": [["Ta", "2e", 0.0501, 0.25, 0.4002], ["Ta", "2e", 0.1518, 0.25, 0.7008], ["Ta", "2e", 0.3509, 0.25, 0.3007], ["Ta", "2e", 0.5499, 0.25, 0.9], ["Ta", "2e", 0.749, 0.25, 0.4984], ["Ta", "2e", 0.8511, 0.25, 0.7967], ["Ta", "2e", 0.9489, 0.25, 0.0993], ["Nb", "2e", 0.2475, 0.25, 0.0031], ["Nb", "2e", 0.4506, 0.25, 0.6005], ["Nb", "2e", 0.6509, 0.25, 0.1994]]}}, "values": {"formation_energy_eV_per_atom": 0.001, "energy_above_hull_meV_per_atom": 9, "cohesive_energy_eV_per_atom": 7.5, "band_gap_eV": 0.0, "states_at_fermi_level_per_eV_per_atom": 1.24, "unenhanced_sommerfeld_coefficient_mJ_per_K2_per_mol_of_atoms": 2.92, "density_g_per_cm3": 14.23, "volume_Å3_per_atom": 18.04, "magnetic_order": "none", "formation_energy_with_spin_orbit_eV_per_atom": 0.0, "band_gap_with_spin_orbit_eV": 0.0, "states_at_fermi_level_with_spin_orbit_per_eV_per_atom": 1.26, "dimensions_of_bonding": 3, "is_polar": false, "nearest_neighbours_Å": {"Ta–Nb": 2.84, "Ta–Ta": 2.85}, "neighbours": {"Ta1": "12 Ta (8 at 2.87, 2 at 3.28 and 2 at 3.31 Å) and 2 Nb at 3.30 and 3.31 Å", "Ta2, Ta5 and Ta7": "4 Nb at 2.84 to 2.87 Å and 10 Ta (4 at 2.85 to 2.88 and 6 at 3.28 to 3.34 Å)", "Ta3": "5 Nb (3 at 2.85, 1 at 2.86 and 1 at 2.87 Å) and 9 Ta (3 at 2.86 to 2.87 and 6 at 3.28 to 3.32 Å)", "Ta4": "7 Nb at 2.85 to 2.89 Å and 7 Ta (1 at 2.89, 4 at 3.29 and 2 at 3.31 Å)", "Ta6": "10 Ta (8 at 2.85 to 2.89 and 2 at 3.28 Å) and 4 Nb (1 at 3.29, 1 at 3.30 and 2 at 3.31 Å)", "Nb1": "11 Ta (8 at 2.84 to 2.89 and 3 at 3.30 to 3.31 Å) and 3 Nb at 3.32 Å", "Nb2": "10 Ta (8 at 2.85 to 2.86 and 2 at 3.29 to 3.31 Å) and 4 Nb (2 at 3.30 and 2 at 3.31 Å)", "Nb3": "9 Ta (8 at 2.84 to 2.87 and 1 at 3.30 Å) and 5 Nb (2 at 3.31 and 3 at 3.32 Å)"}, "lowest_mixture_of_other_formulas": [{"formula": "Ta2Nb3", "space_group": "C2/m", "share_of_atoms": 0.5, "formation_energy_eV_per_atom": -0.005, "structure_is_by_analogy": true}, {"formula": "Ta", "space_group": "P-42_1m", "share_of_atoms": 0.5, "formation_energy_eV_per_atom": -0.01, "lies_below_the_elements_reference": true, "structure_is_from": "the Materials Project"}], "energy_above_that_mixture_meV_per_atom": 9}, "measured": ["Measured on Nb0.3Ta0.7 (alloy, Im-3m): Sommerfeld coefficient 5.83 mJ/(K²·mol of atoms)."], "notes_on_the_results": {"notes": ["The relaxed crystal is itself among the listed phases, one built by analogy with a form of Ta₆Nb₃W.", "No lower state came from starting with parallel or opposed spins."]}, "run_times": {"relaxation_and_ground_state": ["The learned potential PET-MAD, first guess at the structure, which DFT may not use (20 atoms): 9 s on 4 vCPUs (Intel Xeon).", "r²SCAN single point (20 atoms, 30 k-points, spin-polarised): 34 s on 4 vCPUs (Intel Xeon).", "r²SCAN single point, 22 runs (20 atoms): from 6 s (96 k-points, light settings) to 56 s (96 k-points, spin-polarised, light settings) on 16 vCPUs, summing to 11 min.", "r²SCAN relaxation, 2 runs (20 atoms): 29 s (120 k-points, 5 steps) and 60 s (240 k-points, 4 steps) on 16 vCPUs (Intel Xeon).", "r²SCAN single point with band energies (20 atoms, 120 k-points, bands at 193 k-points): 72 s on 16 vCPUs (Intel Xeon).", "r²SCAN single point with density of states (20 atoms, 48 k-points, 384-point k-mesh for the density of states): 28 s on 16 vCPUs (Intel Xeon).", "r²SCAN+SOC single point with density of states (20 atoms, 48 k-points, 384-point k-mesh for the density of states): 43 s on 16 vCPUs (AMD EPYC).", "Together these used 4.1 vCPU-hours."]}}